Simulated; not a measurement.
{"formula": "Y6CrGe2S14", "space_group": "P1", "property": "surface energy and band edges", "of": {"face": "(0 1 0)", "terminations": ["half a plane of S, with S at 0.49 Å and Y at 1.06 Å beneath it as cut", "half a plane of S, with S at 0.34 Å, S at 0.80 Å and Y at 1.34 Å beneath it as cut"]}, "method": {"name": "r²SCAN on a slab", "program": "dft"}, "notes": ["The cut leaves half of one plane on each side, and a face that ends in a whole plane can have very different values.", "The cut breaks 13.0 Y–S (2.81 to 3.00 Å) and 0.9 Ge–S (2.22 Å) bonds per nm², for the two new faces together.", "The slab's two sides differ, so its energy and stress are their means, and any pair of numbers is in the order of the terminations.", "The slab is bare and stoichiometric. A learned potential (PET-OMat) chose its cut.", "The remaining notes are on the crystal's structure and ground state.", "r²SCAN can choose the wrong magnetic order, or give one to a crystal that really has none."], "caution": "Some of these results are doubtful; see the notes after them.", "structure": {"cell": {"a": 5.897, "b": 9.684, "c": 9.783, "alpha": 60.57, "beta": 89.49, "gamma": 89.98}, "sites": [["Y", "1a", 0, 0, 0], ["Y", "1a", 0.0007, 0.5028, 0.9211], ["Y", "1a", 0.492, 0.6438, 0.1419], ["Y", "1a", 0.4914, 0.7239, 0.5634], ["Y", "1a", 0.4941, 0.2177, 0.64], ["Y", "1a", 0.9953, 0.0859, 0.414], ["Cr", "1a", 0.8036, 0.865, 0.7743], ["Ge", "1a", 0.4229, 0.1938, 0.1124], ["Ge", "1a", 0.9138, 0.5305, 0.4463], ["S", "1a", 0.0387, 0.1076, 0.6816], ["S", "1a", 0.0411, 0.7663, 0.6316], ["S", "1a", 0.0559, 0.7067, 0.0396], ["S", "1a", 0.2629, 0.9568, 0.2553], ["S", "1a", 0.2636, 0.3434, 0.1999], ["S", "1a", 0.2673, 0.2852, 0.8769], ["S", "1a", 0.2864, 0.5266, 0.4508], ["S", "1a", 0.5565, 0.0167, 0.52], ["S", "1a", 0.5723, 0.9601, 0.923], ["S", "1a", 0.5731, 0.6222, 0.8788], ["S", "1a", 0.7563, 0.3838, 0.3554], ["S", "1a", 0.756, 0.7674, 0.3046], ["S", "1a", 0.7545, 0.4383, 0.6818], ["S", "1a", 0.7948, 0.1974, 0.1097]], "relaxed_in": "r²SCAN", "starting_structure": "a calculated one from the Materials Project", "slab": {"atoms": 138, "thickness_A": 25.3, "surface_cell": {"a": 9.78, "b": 11.79, "gamma": 90.5}}}, "values": {"mean_surface_energy_J_per_m2": null, "ionisation_energy_eV": null, "electron_affinity_eV": null}, "ground_state": {"method": "r²SCAN", "program": "dft", "energy_above_hull_meV_per_atom": 16, "magnetic_order": "antiferromagnetic"}, "notes_on_the_results": {"notes": ["As cut, the slab has an electric field inside, from a polar cut or from charge that passes between its sides, and it wasn't relaxed. Another termination of this face needn't have one. Such a field tilts a slab's levels, and makes its energy depend on its thickness. So its figures are unreliable, and none is given as a value.", "The remaining notes are on the crystal's structure and ground state.", "Without a U, the gap in r²SCAN of a compound with moments on an open d shell can be several times too narrow."], "on_the_method": {"known_error": "None applies, since it gives no value."}}, "run_times": {"this_property": ["The learned potential PET-OMat, first guess at the structure, which DFT may not use (46 atoms): 11 s on 4 vCPUs (Intel Xeon).", "The learned potential PET-OMat, screening and relaxations of candidate slabs, 5 runs: from 77 s (at most 96 atoms, 1 face) to 4.7 min (at most 200 atoms, 6 faces) on 16 vCPUs (AMD EPYC), summing to 13 min.", "r²SCAN single point, 25 runs (spin-polarised): from 40 s (46 atoms, 36 k-points) to 11 min (138 atoms, 9 k-points, cell with vacuum) on 16 vCPUs, summing to 1.7 h.", "r²SCAN single point, 5 runs (138 atoms, spin-polarised, cell with vacuum): from 7.9 min (25 k-points) to 23 min (24 k-points) on 32 vCPUs, summing to 74 min.", "r²SCAN relaxation in a fixed cell, 6 runs (spin-polarised, cell with vacuum): from 1.9 min (92 atoms, 4 k-points, 7 steps) to 11 min (138 atoms, 6 k-points, 9 steps) on 16 vCPUs, summing to 34 min.", "r²SCAN single point with band energies, 5 runs (spin-polarised): from 18 s (46 atoms, 12 k-points, bands at 1 k-point) to 12 min (138 atoms, 9 k-points, bands at 14 k-points, cell with vacuum) on 16 vCPUs, summing to 32 min.", "HSE06 single point with band energies (46 atoms, 8 k-points, bands at 4 k-points, spin-polarised): 2.6 min on 32 vCPUs (AMD EPYC).", "HSE06 single point, 3 runs (92 atoms, 4 k-points, spin-polarised, cell with vacuum): 11 to 13 min each on 16 vCPUs, summing to 35 min.", "Together these used 99 vCPU-hours.", "These runs were for 8 cuts of its faces together."]}}